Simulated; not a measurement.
{"formula": "BaBiF5", "space_group": "C2/c", "property": "Bader charges", "method": {"name": "r²SCAN, with Bader's analysis of the density", "program": "our DFT code", "known_error": "In our tests on over 100 crystals, our DFT code's and VASP's mean charges of an element differed by 0.01 e in the median, and by about 0.3 e at most, in perchlorates, where our DFT code's match a calculation with all the electrons."}, "notes": ["A Bader charge is not an oxidation state: in a salt it's usually smaller, and in an alloy it also counts how the atoms share the space.", "Our own script averages the atoms' charges, and gives any maximum of the density on a bond between two like atoms of a non-metal or metalloid to those atoms.", "The values leave out spin–orbit coupling.", "The remaining notes are on the crystal's structure and ground state.", "Without spin–orbit coupling, the gap in r²SCAN of a compound of Pb, Bi or Po can be far wider than the real one, as it is in PbTe and Bi₂Te₃.", "With spin–orbit coupling a gap in r²SCAN is usually too narrow, so it needn't be nearer the real one than the gap without."], "values": {"mean_charges_e": {"Ba": 1.75, "Bi": 2.27, "F": -0.8}, "mean_basin_volumes_Å3": {"Ba": 23.4, "Bi": 15.9, "F": 14.3}}, "structure": {"cell": {"a": 4.505, "b": 16.508, "c": 5.976, "beta": 92.45}, "sites": [["Ba", "4e", 0, 0.1748, 0.25], ["Bi", "4e", 0, 0.4244, 0.25], ["F", "4e", 0, 0.8761, 0.25], ["F", "8f", 0.0095, 0.3124, 0.003], ["F", "8f", 0.2328, 0.4633, 0.5986]], "relaxed_in": "r²SCAN", "starting_structure": "a calculated one, made by putting other elements into a structure from the Materials Project or the Crystallography Open Database and relaxing it with the learned potential PET-OMat"}, "ground_state": {"method": "r²SCAN", "program": "our DFT code", "energy_above_hull_meV_per_atom": 11, "magnetic_order": "none"}, "run_times": {"this_property": ["Our DFT code, r²SCAN single point with Bader charges (14 atoms, 200 k-points): 8 s on 16 vCPUs (AMD EPYC)."]}}